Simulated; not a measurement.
{"formula": "Sr4NiZn3", "space_group": "Pmm2", "property": "relaxed structure and formation energy", "method": {"name": "r²SCAN", "program": "dft", "known_error": "On alloys and other crystals with few anions or none in our tests, it missed measured formation enthalpies by 0.05 eV per atom and volumes by 1.5% on average. Its competing phases and elements may have used one too. Put on one zero, their energies agreed within 0.13 meV per atom in nine of ten, but about one magnetic run in fifty ended in another state."}, "notes": ["A learned potential took the relaxation's first steps, and DFT finished it. No distortion of lower symmetry was looked for, except any that an order of spins or orbitals brings, so the crystal may be unstable against one.", "The hull is built from a list of measured and predicted phases of these elements, in the same method. Most of those were relaxed by a learned potential and then loosely by DFT, which in a few left the potential's cell as it was.", "In our tests the cohesive energies of 22 transition metals missed by 0.4 eV per atom on average, and a compound carries its elements' errors in proportion.", "The states at the Fermi level are averaged over about 0.1 eV.", "A label such as Sr1 counts that element's sites, in the structure's order.", "Our list of phases has no other structure of this formula, so none was compared."], "values": {"formation_energy_eV_per_atom": -0.143, "energy_above_hull_meV_per_atom": 32, "cohesive_energy_eV_per_atom": 2.17, "band_gap_eV": 0.0, "states_at_fermi_level_per_eV_per_atom": 0.66, "unenhanced_sommerfeld_coefficient_mJ_per_K2_per_mol_of_atoms": 1.55, "density_g_per_cm3": 4.2, "volume_Å3_per_atom": 29.88, "magnetic_order": "none", "dimensions_of_bonding": 3, "is_polar": true, "nearest_neighbours_Å": {"Ni–Zn": 2.44, "Zn–Zn": 2.6, "Sr–Ni": 3.06, "Sr–Zn": 3.16}, "neighbours": {"Sr1": "6 Zn (2 at 3.35 and 4 at 3.37 Å), 1 Ni at 3.61 Å and 6 Sr (4 at 4.03 and 2 at 4.13 Å)", "Sr2": "2 Ni at 3.06 Å, 5 Zn (4 at 3.35 and 1 at 3.67 Å) and 6 Sr (2 at 3.88 and 4 at 4.13 Å)", "Sr3": "7 Zn (2 at 3.32, 4 at 3.36 and 1 at 3.64 Å) and 6 Sr at 4.13 Å", "Sr4": "3 Zn (2 at 3.16 and 1 at 3.54 Å), 4 Ni at 3.39 Å and 6 Sr (2 at 3.88 and 4 at 4.03 Å)", "Ni": "2 Zn at 2.44 Å (131° apart) and 7 Sr (2 at 3.06, 4 at 3.39 and 1 at 3.61 Å)", "Zn1 and Zn3": "2 Zn at 2.60 Å (117° apart) and 7 Sr at 3.32 to 3.67 Å", "Zn2": "2 Ni at 2.44 Å (131° apart) and 7 Sr (2 at 3.16, 4 at 3.35 and 1 at 3.64 Å)"}, "lowest_mixture_of_other_formulas": [{"formula": "SrZn", "space_group": "Pnma", "share_of_atoms": 0.375, "formation_energy_eV_per_atom": -0.201, "structure_is_from": "the Materials Project"}, {"formula": "SrNi2Zn3", "space_group": "Cmcm", "share_of_atoms": 0.375, "formation_energy_eV_per_atom": -0.267, "structure_is_from": "OQMD"}, {"formula": "Sr", "share_of_atoms": 0.25}], "energy_above_that_mixture_meV_per_atom": 32}, "structure": {"cell": {"a": 4.43, "b": 4.592, "c": 11.751}, "sites": [["Sr", "1a", 0, 0, 0], ["Sr", "1b", 0, 0.5, 0.4796], ["Sr", "1c", 0.5, 0, 0.7031], ["Sr", "1d", 0.5, 0.5, 0.2089], ["Ni", "1a", 0, 0, 0.3069], ["Zn", "1b", 0, 0.5, 0.7919], ["Zn", "1c", 0.5, 0, 0.3936], ["Zn", "1d", 0.5, 0.5, 0.9073]], "relaxed_in": "r²SCAN", "before_relaxation": {"source": "a calculated one from the Alexandria database", "space_group": "Pmm2", "cell": {"a": 4.489, "b": 4.545, "c": 11.898}, "sites": [["Sr", "1a", 0, 0, 0], ["Sr", "1b", 0, 0.5, 0.4794], ["Sr", "1c", 0.5, 0, 0.7035], ["Sr", "1d", 0.5, 0.5, 0.2087], ["Ni", "1a", 0, 0, 0.3022], ["Zn", "1b", 0, 0.5, 0.7918], ["Zn", "1c", 0.5, 0, 0.3964], ["Zn", "1d", 0.5, 0.5, 0.9084]]}}, "notes_on_the_results": {"notes": ["The formation energy is relative to fcc Sr (ferromagnetic in r²SCAN, unlike the real metal; the moments lower it by about 8 meV per atom), ferromagnetic fcc Ni and hcp Zn.", "The relaxed crystal is itself among the listed phases, one from Alexandria.", "No lower state came from starting with parallel spins."]}, "run_times": {"relaxation_and_ground_state": ["The learned potential PET-OMat, first guess at the structure, which DFT may not use (8 atoms): 8 s on 4 vCPUs (Intel Xeon).", "r²SCAN single point, 5 runs (8 atoms): from 18 s (128 k-points, light settings) to 92 s (36 k-points, spin-polarised) on 4 vCPUs (AMD EPYC), summing to 3.6 min.", "r²SCAN relaxation (8 atoms, 168 k-points, 6 steps): 21 s on 16 vCPUs (AMD EPYC).", "r²SCAN single point with band energies (8 atoms, 196 k-points, bands at 186 k-points): 16 s on 16 vCPUs (AMD EPYC).", "Together these used 25 vCPU-minutes."]}}